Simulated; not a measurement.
{"formula": "Cd2Sn2AsP3", "space_group": "C2", "property": "self-trapping of a carrier as a small polaron", "of": {"carrier": "electron"}, "method": {"name": "r²SCAN+rVV10 supercell at one k-point, searched from several distortions in PBEsol, with the carrier's self-interaction avoided by taking its energy from an orbital of the distorted, neutral cell and its forces from a run with a twentieth of it", "program": "VASP 6.6.1, with our DFT code for the permittivities", "known_error": "In 34 cases in oxides and halides, of which only three were free holes, it agreed with measurement on whether a carrier traps itself."}, "notes": ["A starting distortion around a single atom was calculated for Sn, and for no other element.", "Only a few of the crystal's bonds and sites were distorted, so a trap elsewhere isn't ruled out.", "The values leave out spin–orbit coupling."], "caution": "The crystal's structure or ground state is in some doubt; see the notes after the results.", "values": {"trapping_energy_eV": 0.0}, "structure": {"cell": {"a": 13.079, "b": 5.939, "c": 5.977, "beta": 116.97}, "sites": [["Cd", "4c", 0.1297, 0, 0.8697], ["Sn", "4c", 0.1256, 0.511, 0.3785], ["As", "2a", 0, 0.2561, 0], ["P", "2b", 0, 0.751, 0.5], ["P", "4c", 0.2505, 0.2596, 0.7409]], "relaxed_in": "r²SCAN+rVV10", "starting_structure": "a calculated one from the Open Quantum Materials Database"}, "ground_state": {"method": "r²SCAN+rVV10", "program": "our DFT code", "energy_above_hull_meV_per_atom": 2, "magnetic_order": "none"}, "notes_on_the_results": {"notes": ["The supercell has 48 atoms, and its images lie 11.1 Å apart. In that cell, at one mean-value k-point, away from Γ, VASP relaxed two starting distortions with PBEsol, in which none bound the electron, and then the likeliest of them with r²SCAN+rVV10. In r²SCAN+rVV10, at that k-point, the undistorted cell's lowest empty orbital is 47% on P, 29% on Sn, 12% on As and 12% on Cd, counting only what lies within spheres about the atoms, which would miss much of it if it is s-like.", "No self-trapped electron was found. From the likeliest starting structure it spread too far to count as localised in both functionals, even when the forces that it exerts on the atoms were artificially increased. So the trapping energy is given as 0. A large polaron, wider than the cell, isn't ruled out.", "The remaining notes are on the crystal's structure and ground state.", "At its size, the gap in r²SCAN+rVV10 is typically 20 to 40% too narrow, by our tests, and can be under half the real one."]}, "run_times": {"this_property": ["Our DFT code, r²SCAN single point, 2 runs (8 atoms): 12 s (48 k-points) and 27 s (200 k-points) on 4 vCPUs.", "Our DFT code, r²SCAN single point with band energies, 2 runs (8 atoms, 128 k-points): 17 s (bands at 5 k-points) and 34 s (bands at 194 k-points) on 4 vCPUs (Intel Xeon 6975P-C).", "Our DFT code, r²SCAN DFPT Γ-point phonons, permittivity and Born charges with their ground state (8 atoms, 200 k-points, further k-points of its own for the field's response): 20 min on 4 vCPUs (Intel Xeon Platinum 8259CL).", "pydefect, finite-size charge corrections, 2 runs: 4 to 5 s each on 4 vCPUs (AMD EPYC)."]}}